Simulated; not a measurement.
{"formula": "LaMgAg", "space_group": "P-62m", "property": "surface energy and work function", "of": {"face": "(1 0 -1 0)", "termination": "La, with Ag at 0.58 Å beneath it as cut"}, "method": {"name": "r²SCAN on a slab", "program": "dft", "known_error": "In our r²SCAN tests, work functions were 0.2 eV too low on average and up to 0.7 (37 faces of 16 crystals), and five elements' mean surface energies within 21% of measurement; compounds' are untested."}, "notes": ["The surface stress is rough: in our test on one face of a metal, it went from 0.8 to 1.9 N/m with the mesh and the thickness.", "The cut breaks 11.7 La–Ag (3.22 Å), 11.7 La–Mg (3.50 Å) and 5.8 Mg–Ag (3.12 Å) bonds per nm², for the two new faces together.", "The slab is bare and stoichiometric. A learned potential (PET-OMat) chose its cut and starting positions, from which r²SCAN relaxed it. A reconstruction may have been missed, and no other thickness was tried."], "values": {"surface_energy_J_per_m2": 1.04, "work_function_eV": 2.85, "tensile_surface_stress_averaged_over_directions_N_per_m": 0.7, "outer_atoms_move_out_from_slab_middle_A": {"La": -0.19}}, "structure": {"cell": {"a": 7.976, "c": 4.301}, "sites": [["La", "3f", 0.4176, 0, 0], ["Mg", "3g", 0.7645, 0, 0.5], ["Ag", "1a", 0, 0, 0], ["Ag", "2d", "1/3", "2/3", 0.5]], "relaxed_in": "r²SCAN", "starting_structure": "a calculated one from the Materials Project", "slab": {"atoms": 18, "thickness_A": 13.8, "surface_cell": {"a": 4.3, "b": 7.98, "gamma": 90.0}}}, "ground_state": {"method": "r²SCAN", "program": "dft", "energy_above_hull_meV_per_atom": 0, "magnetic_order": "none"}, "run_times": {"this_property": ["The learned potential PET-OMat, first guess at the structure, which DFT may not use (9 atoms): 12 s on 4 vCPUs (AMD EPYC).", "The learned potential PET-OMat, screening and relaxations of candidate slabs, 3 runs (at most 112 atoms): from 23 s (1 face) to 2.9 min (10 faces) on 16 vCPUs, summing to 3.8 min.", "r²SCAN relaxation in a fixed cell, 4 runs (cell with vacuum): from 40 s (18 atoms, 45 k-points, 4 steps) to 4.3 min (72 atoms, 8 k-points, 4 steps) on 16 vCPUs (AMD EPYC), summing to 7.0 min.", "r²SCAN single point, 5 runs: from 36 s (27 atoms, 49 k-points, cell with vacuum) to 6.6 min (72 atoms, 18 k-points, cell with vacuum) on 16 vCPUs (AMD EPYC), summing to 12 min.", "r²SCAN single point, 3 runs (9 atoms): from 1.9 min (784 k-points) to 4.9 min (828 k-points) on 4 vCPUs (AMD EPYC), summing to 8.7 min.", "Together these used 6.7 vCPU-hours.", "These runs were for 4 cuts of its faces together."]}}